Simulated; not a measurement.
{"material": "amorphous Al₀.₅Zr₀.₅O₁.₂₇N₀.₃₂ on monolayer MoTe₂", "family": "amorphous insulators on monolayer channels", "design": {"channel": "MoTe2", "host": "Al", "guest": "Zr", "share": 0.5, "nitrogen": 0.2}, "what": "one periodic stack of amorphous Al₀.₅Zr₀.₅O₁.₂₇N₀.₃₂ and monolayer MoTe₂, with two interfaces", "formula": "Al30Mo12Zr30H8N20O79Te24", "method": "A stack is periodic, with one perfect trigonal prismatic sheet of 12 formula units between the two faces of a film of the insulator. The film was melted and quenched alone by the learned potential PET-MAD, with every mass set to 25 u, and four hydrogens on each face, which extra anions balance (two H₂O in an oxide). Restraints kept it within 21 Å, the anions apart, and each hydrogen on an anion near its face. That potential, with D3's dispersion, laid the sheet on the film and set the stack's height. Then r²SCAN+rVV10 relaxed its atoms for up to about eight steps at Γ, and r²SCAN at one other k-point lined up the sheet and the film's middle by the potentials at their atoms. The insulator's edges are medians over 6 cells of the glass alone, which PET-MAD quenched and r²SCAN relaxed. They are from PBE0 with 1/ε∞ of exact exchange, in one snapshot of PET-MAD's zero-point and 300 K vibrations. The sheet is cut from the 2H crystal, as r²SCAN+rVV10 relaxes that. Its edges are the free sheet's in HSE06, each moved as spin–orbit coupling moves r²SCAN's. The code is our DFT code, but for the crystal, the spin–orbit shifts and the glass's ε∞, which are VASP's.", "check_against_measurements": {"summary": "This method failed its check, against 20 barriers for holes by photoemission on MoS₂ and WS₂ of one or more layers. A change of insulator was 1.31 eV off (root mean square), where 0.5 was allowed and predicting no change gives 1.28. The values were 1.0 eV off, and the worst, one each of TiO₂ and ZnO, 2.5 eV. Three changes of channel on silica were 0.95 eV off, against 0.57. Six conduction edges by internal photoemission were from 0.4 eV too low to 1.4 eV too high. These figures are from before hydrogen was tethered to the anions in the melt. The channel's gap, which the barrier for electrons subtracts, is unchecked, as are the density, the permittivity and the bonds.", "properties": {}}, "caveats": ["The barriers rest on the dipoles of the film's faces, which the potential and the assumed amount of hydrogen set, and the standard errors leave that out. The potential feels no long-range field, and nothing keeps a film unpolarised. So a stack's barriers are for the film's middle, between faces whose own can differ by 2 eV. An insulator that is grown on a sheet may meet it quite differently, and its screening of the sheet's gap isn't included.", "A stack has a gap if r²SCAN gives it over 0.3 eV at its one k-point. The others are averaged in, and the mean is unsound if they are the majority.", "By our own rule, a cell is partly crystallised if its cations' strongest Bragg peak is over half a perfect crystal's. Glassy ones have 0.15 to 0.4 of it, and some lie between.", "The hybrid's gaps of these glasses can miss those of real films by about 2 eV either way. Silica's is 9.9 eV against a measured 8.9 (Afanas'ev and Stesmans, 2000).", "The quick quench leaves defects in some films, such as molecules of water, or silicon with under four anions."], "this_stack": {"electron_barrier_ev": 1.512, "hole_barrier_ev": 2.035, "r2scan_gap_at_one_k_point_ev": 1.516}, "mean_of_all_stacks": {"electron_barrier_ev": 1.248, "hole_barrier_ev": 2.3, "percent_with_a_gap": 93.75}, "partly_crystallised": false, "strongest_bragg_peak_of_the_cations": 0.161, "closest_pair_across_without_hydrogen": {"atoms": "Te–O", "angstrom": 3.1}, "hydrogens_on_no_anion": 0, "oxygens_with_two_or_more_hydrogens": 0, "quench_ps": 14.4, "structure_from_learned_potential": {"lattice_angstrom": [[12.271, 0.0, 0.0], [-6.135, 10.627, 0.0], [0.0, 0.0, 25.589]], "sites_fractional": [["Mo", 0.1986, 0.6925, 0.0633], ["Te", 0.8673, 0.3608, 0.9942], ["Te", 0.8645, 0.3594, 0.1346], ["Mo", 0.3655, 0.0287, 0.0616], ["Te", 0.0328, 0.6931, 0.9933], ["Te", 0.0344, 0.6932, 0.1349], ["Mo", 0.1994, 0.1943, 0.0642], ["Te", 0.8674, 0.862, 0.9937], ["Te", 0.8651, 0.8591, 0.1344], ["Mo", 0.3665, 0.5282, 0.063], ["Te", 0.0314, 0.1934, 0.9949], ["Te", 0.0333, 0.1943, 0.1352], ["Mo", 0.5359, 0.8608, 0.0624], ["Te", 0.1978, 0.525, 0.9933], ["Te", 0.2013, 0.5288, 0.1344], ["Mo", 0.5338, 0.3625, 0.0625], ["Te", 0.1969, 0.0269, 0.9928], ["Te", 0.1999, 0.0264, 0.1328], ["Mo", 0.7003, 0.6945, 0.0626], ["Te", 0.3664, 0.3606, 0.9937], ["Te", 0.3678, 0.3631, 0.1333], ["Mo", 0.8665, 0.0274, 0.0648], ["Te", 0.5335, 0.6933, 0.9921], ["Te", 0.5345, 0.6939, 0.1324], ["Mo", 0.6998, 0.1938, 0.0635], ["Te", 0.3662, 0.8595, 0.9927], ["Te", 0.3691, 0.8631, 0.13], ["Mo", 0.8675, 0.5278, 0.0641], ["Te", 0.5341, 0.1949, 0.9925], ["Te", 0.5314, 0.195, 0.1316], ["Mo", 0.0325, 0.8589, 0.064], ["Te", 0.7018, 0.5279, 0.9926], ["Te", 0.6997, 0.5289, 0.1329], ["Mo", 0.0331, 0.3609, 0.065], ["Te", 0.7022, 0.0282, 0.9932], ["Te", 0.6989, 0.027, 0.1341], ["N", 0.1544, 0.6522, 0.3025], ["Zr", 0.0598, 0.5183, 0.6924], ["O", 0.2497, 0.1894, 0.2334], ["Al", 0.2343, 0.2026, 0.616], ["Al", 0.467, 0.2307, 0.6869], ["Al", 0.0694, 0.9188, 0.6239], ["O", 0.7965, 0.452, 0.4406], ["Zr", 0.1801, 0.1505, 0.7512], ["O", 0.4989, 0.1023, 0.7094], ["Al", 0.5323, 0.4735, 0.4961], ["O", 0.9366, 0.7712, 0.7632], ["Al", 0.6506, 0.3952, 0.4082], ["O", 0.8717, 0.4597, 0.7068], ["O", 0.3743, 0.1989, 0.6255], ["O", 0.8415, 0.2143, 0.3827], ["O", 0.2676, 0.5932, 0.8541], ["Zr", 0.2361, 0.4158, 0.8386], ["O", 0.5793, 0.8279, 0.4665], ["O", 0.6622, 0.1982, 0.3293], ["Zr", 0.0948, 0.4669, 0.312], ["O", 0.5317, 0.3398, 0.5227], ["O", 0.9859, 0.4646, 0.6205], ["N", 0.6894, 0.6464, 0.2915], ["O", 0.6913, 0.8016, 0.5717], ["O", 0.1933, 0.2771, 0.8897], ["O", 0.984, 0.0699, 0.7697], ["O", 0.7594, 0.21, 0.6561], ["Al", 0.2595, 0.7593, 0.3523], ["N", 0.5207, 0.661, 0.373], ["Zr", 0.5907, 0.7542, 0.7732], ["Zr", 0.5134, 0.8164, 0.3936], ["N", 0.9763, 0.0853, 0.3929], ["O", 0.0372, 0.8539, 0.2706], ["Zr", 0.8044, 0.6855, 0.5808], ["O", 0.1745, 0.0144, 0.7967], ["O", 0.2998, 0.8607, 0.7874], ["O", 0.6981, 0.9153, 0.3627], ["N", 0.6369, 0.3686, 0.2579], ["Zr", 0.2176, 0.0345, 0.2674], ["O", 0.3833, 0.2372, 0.747], ["N", 0.8763, 0.1321, 0.2885], ["Zr", 0.2514, 0.658, 0.4877], ["Al", 0.0667, 0.7348, 0.5257], ["Zr", 0.0265, 0.2853, 0.4143], ["O", 0.7979, 0.3145, 0.5602], ["O", 0.1947, 0.4885, 0.5408], ["Al", 0.9605, 0.3758, 0.8055], ["N", 0.6344, 0.9444, 0.7862], ["O", 0.5371, 0.1059, 0.5565], ["O", 0.5609, 0.0817, 0.2348], ["O", 0.1756, 0.4061, 0.2575], ["O", 0.8955, 0.3883, 0.2935], ["Zr", 0.4216, 0.9147, 0.2538], ["Zr", 0.0408, 0.1443, 0.5385], ["Al", 0.8024, 0.463, 0.2916], ["O", 0.8471, 0.2242, 0.7776], ["Al", 0.9616, 0.5017, 0.4407], ["O", 0.5158, 0.0018, 0.4072], ["N", 0.5442, 0.9085, 0.6789], ["Al", 0.1657, 0.3475, 0.7019], ["O", 0.9464, 0.3496, 0.4707], ["Al", 0.8544, 0.7845, 0.7079], ["N", 0.7384, 0.8373, 0.7178], ["Al", 0.4016, 0.23, 0.4663], ["Zr", 0.669, 0.1622, 0.4168], ["O", 0.0121, 0.3207, 0.69], ["O", 0.4106, 0.4452, 0.8329], ["O", 0.9763, 0.6696, 0.4174], ["O", 0.1135, 0.266, 0.4785], ["Zr", 0.5041, 0.4185, 0.7765], ["O", 0.9051, 0.83, 0.6395], ["O", 0.2835, 0.1226, 0.4157], ["Al", 0.913, 0.9406, 0.4348], ["Al", 0.2209, 0.8455, 0.6447], ["O", 0.713, 0.1024, 0.4845], ["O", 0.7778, 0.6213, 0.6996], ["O", 0.24, 0.5071, 0.6812], ["Al", 0.6941, 0.7586, 0.354], ["N", 0.0513, 0.583, 0.504], ["O", 0.2931, 0.5261, 0.4547], ["Zr", 0.0087, 0.4178, 0.5446], ["O", 0.2385, 0.8718, 0.2426], ["O", 0.9224, 0.7351, 0.5155], ["O", 0.892, 0.4657, 0.8171], ["O", 0.6244, 0.5859, 0.618], ["O", 0.1678, 0.115, 0.3244], ["O", 0.8422, 0.0544, 0.6699], ["O", 0.6828, 0.6127, 0.5181], ["O", 0.1019, 0.0562, 0.5906], ["Zr", 0.1337, 0.8624, 0.7596], ["N", 0.1779, 0.2167, 0.6781], ["O", 0.3648, 0.7932, 0.5353], ["O", 0.4146, 0.8591, 0.3274], ["Al", 0.5499, 0.642, 0.5758], ["N", 0.1863, 0.3685, 0.3599], ["O", 0.0369, 0.4663, 0.3879], ["O", 0.2036, 0.3269, 0.7686], ["Zr", 0.39, 0.0572, 0.3785], ["O", 0.5897, 0.2606, 0.627], ["O", 0.3731, 0.9465, 0.6211], ["O", 0.1066, 0.4767, 0.7716], ["O", 0.909, 0.625, 0.2756], ["Al", 0.1294, 0.0813, 0.3905], ["Al", 0.6985, 0.1591, 0.5445], ["O", 0.313, 0.7243, 0.4101], ["N", 0.2001, 0.8323, 0.48], ["O", 0.4679, 0.7867, 0.2312], ["Zr", 0.7096, 0.9341, 0.5143], ["N", 0.3796, 0.3691, 0.4575], ["Zr", 0.3737, 0.4798, 0.3967], ["O", 0.6805, 0.493, 0.7986], ["Zr", 0.2422, 0.3071, 0.2912], ["Al", 0.8594, 0.0155, 0.337], ["O", 0.6857, 0.0227, 0.5835], ["N", 0.8918, 0.9878, 0.5001], ["Zr", 0.8552, 0.5655, 0.7669], ["O", 0.7941, 0.7793, 0.4143], ["Al", 0.0872, 0.7369, 0.2674], ["Zr", 0.3691, 0.689, 0.6736], ["O", 0.5743, 0.3923, 0.6989], ["O", 0.075, 0.6615, 0.7539], ["O", 0.8481, 0.869, 0.3166], ["O", 0.6498, 0.7135, 0.8368], ["Al", 0.8715, 0.7547, 0.2843], ["Al", 0.4784, 0.2196, 0.5689], ["O", 0.031, 0.3378, 0.8571], ["O", 0.6198, 0.5106, 0.4322], ["O", 0.3516, 0.1152, 0.5199], ["N", 0.1346, 0.8332, 0.5844], ["O", 0.2175, 0.8762, 0.3694], ["O", 0.9619, 0.2232, 0.5812], ["O", 0.2121, 0.7041, 0.6661], ["N", 0.1536, 0.9229, 0.6856], ["Al", 0.6201, 0.5455, 0.6826], ["Zr", 0.4843, 0.9379, 0.7524], ["O", 0.0503, 0.9289, 0.4218], ["O", 0.703, 0.4602, 0.3451], ["O", 0.8268, 0.5487, 0.597], ["N", 0.5388, 0.2297, 0.4205], ["O", 0.4279, 0.409, 0.3167], ["O", 0.4996, 0.7043, 0.6256], ["Zr", 0.8227, 0.0378, 0.7499], ["O", 0.4433, 0.5293, 0.5348], ["Al", 0.1096, 0.8246, 0.4231], ["Al", 0.902, 0.2094, 0.646], ["O", 0.5311, 0.5726, 0.7311], ["Zr", 0.3214, 0.9354, 0.5387], ["O", 0.2327, 0.2857, 0.5604], ["Zr", 0.8062, 0.6393, 0.4526], ["Al", 0.5904, 0.4713, 0.3012], ["Zr", 0.7815, 0.3864, 0.6326], ["Al", 0.5616, 0.194, 0.278], ["N", 0.4024, 0.7244, 0.7527], ["Al", 0.8155, 0.2258, 0.3149], ["Zr", 0.5611, 0.0682, 0.639], ["Zr", 0.2367, 0.6687, 0.7935], ["Zr", 0.6817, 0.8855, 0.645], ["Al", 0.2798, 0.4111, 0.5093], ["N", 0.3963, 0.0955, 0.3014], ["H", 0.6474, 0.6786, 0.2659], ["H", 0.4413, 0.7137, 0.2529], ["H", 0.6293, 0.374, 0.2184], ["H", 0.8778, 0.1153, 0.2499], ["H", 0.2555, 0.2531, 0.8963], ["H", 0.9934, 0.2621, 0.8775], ["H", 0.6659, 0.6468, 0.8458], ["H", 0.7772, 0.2317, 0.7649]]}, "structure_after_r2scan": {"lattice_angstrom": [[12.271, 0.0, 0.0], [-6.135, 10.627, 0.0], [0.0, 0.0, 25.589]], "sites_fractional": [["Mo", 0.2137, 0.704, 0.0603], ["Te", 0.883, 0.372, 0.991], ["Te", 0.8801, 0.3723, 0.1314], ["Mo", 0.3815, 0.0426, 0.0588], ["Te", 0.0487, 0.7052, 0.9896], ["Te", 0.0482, 0.7045, 0.131], ["Mo", 0.2136, 0.2056, 0.0613], ["Te", 0.883, 0.875, 0.9903], ["Te", 0.8812, 0.8707, 0.1305], ["Mo", 0.3822, 0.5424, 0.0603], ["Te", 0.0464, 0.2063, 0.9919], ["Te", 0.0489, 0.2063, 0.1327], ["Mo", 0.5528, 0.8735, 0.0599], ["Te", 0.2132, 0.5374, 0.9902], ["Te", 0.2172, 0.5417, 0.1322], ["Mo", 0.551, 0.3756, 0.059], ["Te", 0.2133, 0.0406, 0.9894], ["Te", 0.2144, 0.0376, 0.1298], ["Mo", 0.7152, 0.7053, 0.059], ["Te", 0.3812, 0.3738, 0.991], ["Te", 0.3839, 0.3755, 0.1301], ["Mo", 0.8816, 0.0405, 0.0617], ["Te", 0.5487, 0.7062, 0.9889], ["Te", 0.5515, 0.7065, 0.1303], ["Mo", 0.7142, 0.2044, 0.0606], ["Te", 0.3827, 0.8725, 0.9901], ["Te", 0.3842, 0.8761, 0.1269], ["Mo", 0.8818, 0.5399, 0.0602], ["Te", 0.5504, 0.2078, 0.9889], ["Te", 0.5474, 0.2085, 0.1288], ["Mo", 0.0491, 0.8713, 0.0602], ["Te", 0.7173, 0.5407, 0.9884], ["Te", 0.7155, 0.5411, 0.1297], ["Mo", 0.0497, 0.3736, 0.0623], ["Te", 0.7177, 0.0405, 0.9898], ["Te", 0.7151, 0.0394, 0.132], ["N", 0.1512, 0.6523, 0.3033], ["Zr", 0.0593, 0.5156, 0.6932], ["O", 0.2479, 0.1933, 0.2336], ["Al", 0.2313, 0.1981, 0.6163], ["Al", 0.4597, 0.2236, 0.6878], ["Al", 0.0654, 0.9153, 0.6254], ["O", 0.7932, 0.4515, 0.4414], ["Zr", 0.1759, 0.1439, 0.7518], ["O", 0.4954, 0.0982, 0.7103], ["Al", 0.528, 0.4703, 0.4972], ["O", 0.9323, 0.7622, 0.7641], ["Al", 0.6476, 0.3944, 0.4084], ["O", 0.8681, 0.453, 0.7083], ["O", 0.3687, 0.1892, 0.6257], ["O", 0.8378, 0.2136, 0.3833], ["O", 0.2656, 0.5874, 0.8549], ["Zr", 0.2334, 0.41, 0.8392], ["O", 0.5771, 0.8245, 0.4672], ["O", 0.6566, 0.1957, 0.3294], ["Zr", 0.0908, 0.4677, 0.313], ["O", 0.5283, 0.337, 0.524], ["O", 0.9848, 0.4644, 0.6215], ["N", 0.6883, 0.6477, 0.2922], ["O", 0.6915, 0.8012, 0.5726], ["O", 0.1943, 0.2638, 0.8857], ["O", 0.9827, 0.0702, 0.7714], ["O", 0.7596, 0.2083, 0.6578], ["Al", 0.2593, 0.7603, 0.3523], ["N", 0.5185, 0.6608, 0.3729], ["Zr", 0.5837, 0.7471, 0.7754], ["Zr", 0.5104, 0.8148, 0.3942], ["N", 0.9743, 0.0848, 0.3941], ["O", 0.0356, 0.856, 0.2715], ["Zr", 0.801, 0.6824, 0.582], ["O", 0.166, 0.0058, 0.7973], ["O", 0.2953, 0.8552, 0.7892], ["O", 0.6961, 0.9147, 0.3638], ["N", 0.6353, 0.3703, 0.2579], ["Zr", 0.2151, 0.0367, 0.2662], ["O", 0.3776, 0.2259, 0.7497], ["N", 0.8752, 0.1339, 0.2897], ["Zr", 0.2479, 0.6556, 0.488], ["Al", 0.0619, 0.7326, 0.5266], ["Zr", 0.0229, 0.2832, 0.4151], ["O", 0.795, 0.3123, 0.5615], ["O", 0.1911, 0.4858, 0.5409], ["Al", 0.9569, 0.3693, 0.8065], ["N", 0.6313, 0.9394, 0.7881], ["O", 0.5362, 0.1047, 0.5586], ["O", 0.5562, 0.0811, 0.2335], ["O", 0.172, 0.4065, 0.2592], ["O", 0.8916, 0.3887, 0.295], ["Zr", 0.418, 0.9133, 0.2522], ["Zr", 0.038, 0.1412, 0.5391], ["Al", 0.8001, 0.4645, 0.2918], ["O", 0.8466, 0.2237, 0.7735], ["Al", 0.9582, 0.5002, 0.4417], ["O", 0.5129, 0.0008, 0.4083], ["N", 0.5442, 0.9067, 0.6809], ["Al", 0.1673, 0.3467, 0.7028], ["O", 0.9407, 0.3471, 0.4717], ["Al", 0.8483, 0.7759, 0.7096], ["N", 0.735, 0.833, 0.7199], ["Al", 0.3994, 0.2272, 0.4668], ["Zr", 0.666, 0.1612, 0.4178], ["O", 0.0141, 0.32, 0.6895], ["O", 0.4122, 0.4514, 0.8345], ["O", 0.9735, 0.6684, 0.4187], ["O", 0.11, 0.2661, 0.4799], ["Zr", 0.4939, 0.4098, 0.7766], ["O", 0.9011, 0.824, 0.6416], ["O", 0.2816, 0.1209, 0.4156], ["Al", 0.9106, 0.9386, 0.4354], ["Al", 0.2178, 0.8427, 0.6454], ["O", 0.7084, 0.0997, 0.4856], ["O", 0.7693, 0.6124, 0.7015], ["O", 0.2406, 0.508, 0.6838], ["Al", 0.6929, 0.7593, 0.3545], ["N", 0.0467, 0.5808, 0.5054], ["O", 0.2944, 0.527, 0.4555], ["Zr", 0.0051, 0.4157, 0.5451], ["O", 0.2354, 0.8712, 0.2422], ["O", 0.9179, 0.7329, 0.5165], ["O", 0.8931, 0.4635, 0.8189], ["O", 0.6221, 0.5864, 0.6192], ["O", 0.1645, 0.1142, 0.3244], ["O", 0.8415, 0.0513, 0.6715], ["O", 0.6776, 0.61, 0.5197], ["O", 0.097, 0.0523, 0.5919], ["Zr", 0.1291, 0.8553, 0.7605], ["N", 0.1782, 0.2149, 0.6788], ["O", 0.3618, 0.7897, 0.5355], ["O", 0.4133, 0.8594, 0.3268], ["Al", 0.5492, 0.6415, 0.5754], ["N", 0.1839, 0.3672, 0.3617], ["O", 0.0364, 0.4665, 0.3898], ["O", 0.2092, 0.3255, 0.7687], ["Zr", 0.3886, 0.0568, 0.378], ["O", 0.5871, 0.2582, 0.6294], ["O", 0.3701, 0.9417, 0.6221], ["O", 0.1046, 0.4698, 0.7735], ["O", 0.9074, 0.6269, 0.2764], ["Al", 0.1272, 0.0804, 0.3906], ["Al", 0.697, 0.1563, 0.546], ["O", 0.3108, 0.7233, 0.4101], ["N", 0.1957, 0.8288, 0.4811], ["O", 0.4581, 0.7815, 0.2293], ["Zr", 0.7063, 0.9318, 0.5151], ["N", 0.3756, 0.3657, 0.4585], ["Zr", 0.3725, 0.4784, 0.3976], ["O", 0.6692, 0.47, 0.7951], ["Zr", 0.2399, 0.3079, 0.2917], ["Al", 0.8577, 0.0163, 0.3379], ["O", 0.6834, 0.0199, 0.5851], ["N", 0.8886, 0.9864, 0.5006], ["Zr", 0.8476, 0.5555, 0.7687], ["O", 0.7917, 0.7767, 0.4149], ["Al", 0.0861, 0.7396, 0.2687], ["Zr", 0.3693, 0.69, 0.6737], ["O", 0.5533, 0.3869, 0.6975], ["O", 0.0739, 0.6547, 0.7533], ["O", 0.8475, 0.8698, 0.3181], ["O", 0.6317, 0.6984, 0.8401], ["Al", 0.8706, 0.7558, 0.2857], ["Al", 0.476, 0.2161, 0.5699], ["O", 0.0258, 0.3262, 0.857], ["O", 0.616, 0.5086, 0.4336], ["O", 0.3504, 0.1112, 0.5198], ["N", 0.1308, 0.8308, 0.5854], ["O", 0.2157, 0.8755, 0.37], ["O", 0.9579, 0.219, 0.5819], ["O", 0.2109, 0.702, 0.6664], ["N", 0.1512, 0.9207, 0.687], ["Al", 0.6123, 0.5427, 0.6836], ["Zr", 0.483, 0.9353, 0.755], ["O", 0.0487, 0.9286, 0.4225], ["O", 0.7002, 0.4605, 0.3456], ["O", 0.8247, 0.5463, 0.5987], ["N", 0.5362, 0.2286, 0.4213], ["O", 0.4259, 0.4094, 0.3177], ["O", 0.4984, 0.7042, 0.6255], ["Zr", 0.819, 0.0314, 0.7513], ["O", 0.4394, 0.5253, 0.5363], ["Al", 0.1071, 0.8235, 0.4235], ["Al", 0.9013, 0.2057, 0.6473], ["O", 0.5252, 0.5703, 0.7326], ["Zr", 0.3173, 0.9314, 0.5393], ["O", 0.2301, 0.2814, 0.5607], ["Zr", 0.8025, 0.637, 0.4534], ["Al", 0.5877, 0.4721, 0.3014], ["Zr", 0.7792, 0.3835, 0.6337], ["Al", 0.5583, 0.1934, 0.2772], ["N", 0.4008, 0.7238, 0.7536], ["Al", 0.8109, 0.2254, 0.3155], ["Zr", 0.5571, 0.0638, 0.6403], ["Zr", 0.2337, 0.6635, 0.7949], ["Zr", 0.6807, 0.8828, 0.6459], ["Al", 0.2765, 0.4083, 0.5099], ["N", 0.3927, 0.0954, 0.3012], ["H", 0.6474, 0.6814, 0.2669], ["H", 0.4347, 0.7071, 0.2498], ["H", 0.6286, 0.3767, 0.2185], ["H", 0.8795, 0.1195, 0.251], ["H", 0.256, 0.2392, 0.8925], ["H", 0.9894, 0.2503, 0.8774], ["H", 0.5766, 0.6204, 0.858], ["H", 0.7996, 0.2432, 0.7482]]}, "definitions": "The barrier for holes is the channel's valence edge less the insulator's, and that for electrons is the insulator's conduction edge less the channel's. By our own rule, the glass's valence edge passes over one filled level for every 20 anions, which in oxides usually puts it 0.2 to 0.7 eV under the highest, and with nitrogen can put it further. Its conduction edge passes over up to as many empty levels that are spread over fewer than ten atoms.", "run_times": ["r²SCAN and HSE06 on the channel in our DFT code, 2 runs (3 to 12 atoms): 17 to 235 s each on 16 vCPUs (AMD EPYC, Intel Xeon).", "melt, quench and vibrations of the glass with PET-MAD, 6 runs (114 atoms): 2,313 to 2,635 s each on 4 vCPUs (AMD EPYC).", "r²SCAN relaxation of the glass in our DFT code, 6 runs (114 atoms): 119 to 658 s each on 16 vCPUs (AMD EPYC).", "levels of the glass in our DFT code, once with HSE06 and twice with dielectric-dependent PBE0, 6 runs (114 atoms): 182 to 425 s each on 16 vCPUs (AMD EPYC, Intel Xeon).", "melt and quench of the film with PET-MAD, 16 runs (167 atoms): 1,622 to 3,018 s each on 4 vCPUs (AMD EPYC, Intel Xeon).", "relaxation of the sheet on the film with PET-MAD and D3, 16 runs (203 atoms): 505 to 821 s each on 4 vCPUs (AMD EPYC).", "r²SCAN+rVV10 relaxation of the stack in our DFT code, 16 runs (203 atoms): 122 to 221 s each on 16 vCPUs (AMD EPYC, Intel Xeon)."]}